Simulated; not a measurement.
{"formula": "NbMo2Se4S2", "space_group": "R3m", "property": "relaxed structure and formation energy", "method": {"name": "r²SCAN+rVV10", "program": "dft", "known_error": "On layered crystals in our tests, it missed measured formation enthalpies by 0.08 eV per atom and volumes by 1.9% on average. Its competing phases and elements may have used any of our builds. Put on one zero, their energies agreed within 0.13 meV per atom in nine of ten, but about one magnetic run in fifty ended in another state."}, "notes": ["A learned potential took the relaxation's first steps, and DFT finished it. No distortion of lower symmetry was looked for, except any that an order of spins or orbitals brings, so the crystal may be unstable against one.", "The hull is built from a list of measured and predicted phases of these elements, in the same method. Most of those were relaxed by a learned potential and then loosely by DFT, which in a few left the potential's cell as it was.", "In our tests the cohesive energies of 22 transition metals missed by 0.4 eV per atom on average, and a compound carries its elements' errors in proportion.", "The states at the Fermi level are averaged over about 0.1 eV.", "A label such as Mo1 counts that element's sites, in the structure's order.", "The formation energy is relative to bcc Nb, bcc Mo, trigonal Se and orthorhombic S₈.", "Our list of phases has no other structure of this formula, so none was compared."], "caution": "Some of these results are doubtful; see the notes after them.", "values": {"formation_energy_eV_per_atom": -0.913, "energy_above_hull_meV_per_atom": 6, "cohesive_energy_eV_per_atom": 4.88, "band_gap_eV": 0.0, "states_at_fermi_level_per_eV_per_atom": 0.27, "unenhanced_sommerfeld_coefficient_mJ_per_K2_per_mol_of_atoms": 0.65, "density_g_per_cm3": 6.05, "volume_Å3_per_atom": 20.29, "magnetic_order": "antiferromagnetic", "kind_of_order_is_decided_in_this_method": false, "net_moment_μB_per_formula_unit": 0.0, "dimensions_of_bonding": 2, "is_polar": true, "nearest_neighbours_Å": {"Nb–S": 2.48, "Mo–Se": 2.53}, "neighbours": {"Nb": "6 S at 2.48 Å and 6 Nb at 3.32 Å [NbS₆ trigonal prism]", "Mo1 and Mo2": "6 Se at 2.53 Å and 6 Mo at 3.32 Å [MoSe₆ trigonal prism]", "Se1, Se2, Se3 and Se4": "3 Mo at 2.53 Å", "S1 and S2": "3 Nb at 2.48 Å"}, "lowest_mixture_of_other_formulas": [{"formula": "Mo3Se4S2", "space_group": "Cmcm", "share_of_atoms": 0.667, "formation_energy_eV_per_atom": -0.834, "structure_is_from": "our own calculations"}, {"formula": "NbSe2", "space_group": "P6_3/mmc", "share_of_atoms": 0.156, "formation_energy_eV_per_atom": -1.009, "structure_is_from": "the Materials Project"}, {"formula": "Nb3S5", "space_group": "P1", "share_of_atoms": 0.118, "formation_energy_eV_per_atom": -1.335, "structure_is_from": "the Materials Project"}, {"formula": "NbSe3", "space_group": "P2_1/m", "share_of_atoms": 0.059, "formation_energy_eV_per_atom": -0.801, "structure_is_from": "the Materials Project"}], "energy_above_that_mixture_meV_per_atom": 6}, "structure": {"cell": {"a": 3.321, "c": 57.361}, "sites": [["Nb", "3a", 0, 0, 0], ["Mo", "3a", 0, 0, 0.223], ["Mo", "3a", 0, 0, 0.7766], ["Se", "3a", 0, 0, 0.0812], ["Se", "3a", 0, 0, 0.1387], ["Se", "3a", 0, 0, 0.8609], ["Se", "3a", 0, 0, 0.9185], ["S", "3a", 0, 0, 0.306], ["S", "3a", 0, 0, 0.3606]], "relaxed_in": "r²SCAN+rVV10", "before_relaxation": {"source": "a calculated one from the Alexandria database", "space_group": "P3m1", "cell": {"a": 3.338, "c": 21.313}, "sites": [["Nb", "1a", 0, 0, 0], ["Mo", "1a", 0, 0, 0.3453], ["Mo", "1b", "1/3", "2/3", 0.6784], ["Se", "1a", 0, 0, 0.6001], ["Se", "1a", 0, 0, 0.7567], ["Se", "1b", "1/3", "2/3", 0.267], ["Se", "1b", "1/3", "2/3", 0.4235], ["S", "1b", "1/3", "2/3", 0.0738], ["S", "1b", "1/3", "2/3", 0.9262]]}}, "notes_on_the_results": {"notes": ["The crystal's relaxation began in space group P3m1 with 9 atoms in the primitive cell, and didn't keep that symmetry.", "Through its 6 S, Nb shares edges with 6 Nb. Through its 6 Se, each Mo shares edges with 6 Mo.", "The strongest bonds, judged by their lengths, form layers, and the shortest contact between those is Se–S at 3.64 Å.", "The magnetic order is undecided, since the lowest states are too close to rank with confidence. DFT often gives a metal weak moments that the real one lacks, so this one's may not be real.", "The starting structure's symmetry leaves electrons in a partly filled degenerate level, so strains that split it were tried too, and led to this state.", "Its electrons could fill whole bands, but these overlap the next by at least 0.79 eV."]}, "run_times": {"relaxation_and_ground_state": ["The learned potential PET-MAD, first guess at the structure, which DFT may not use (9 atoms): 13 s on 4 vCPUs (Intel Xeon).", "r²SCAN+rVV10 single point, 9 runs (9 atoms): from 8 s (225 k-points, light settings) to 35 s (216 k-points, spin-polarised, light settings) on 4 vCPUs (AMD EPYC), summing to 3.4 min.", "r²SCAN+rVV10 single point, 19 runs (spin-polarised): from 9 s (9 atoms, 288 k-points, light settings) to 75 s (36 atoms, 108 k-points, light settings) on 16 vCPUs, summing to 7.8 min.", "r²SCAN+rVV10 relaxation, 8 runs (spin-polarised): from 16 s (18 atoms, 121 k-points, 2 steps) to 71 s (9 atoms, 192 k-points, 11 steps) on 16 vCPUs (AMD EPYC), summing to 4.6 min.", "r²SCAN+rVV10 single point (36 atoms, 72 k-points, spin-polarised, light settings): 2.7 min on 16 vCPUs (AMD EPYC).", "r²SCAN+rVV10 single point with band energies (18 atoms, 288 k-points, bands at 179 k-points, spin-polarised): 1.9 min on 16 vCPUs (AMD EPYC).", "Together these used 4.8 vCPU-hours."]}}